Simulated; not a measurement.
{"formula": "WMo", "space_group": "Cm", "property": "relaxed structure and formation energy", "method": {"name": "r²SCAN", "program": "dft", "known_error": "On alloys and other crystals with few anions or none in our tests, it missed measured formation enthalpies by 0.05 eV per atom and volumes by 1.5% on average. Its competing phases and elements may have used one too. Put on one zero, their energies agreed within 0.13 meV per atom in nine of ten, but about one magnetic run in fifty ended in another state."}, "notes": ["A learned potential took the relaxation's first steps, and DFT finished it. No distortion of lower symmetry was looked for, except any that an order of spins or orbitals brings, so the crystal may be unstable against one.", "The values with spin–orbit coupling rest on a further run, with no atom moved. All the others leave it out.", "The hull is built from a list of measured and predicted phases of these elements, in the same method. Most of those were relaxed by a learned potential and then loosely by DFT, which in a few left the potential's cell as it was.", "In our tests the cohesive energies of 22 transition metals missed by 0.4 eV per atom on average, and a compound carries its elements' errors in proportion.", "The states at the Fermi level are averaged over about 0.1 eV.", "A label such as W1 counts that element's sites, in the structure's order.", "The formation energy is relative to bcc W and bcc Mo."], "caution": "Some of these results are doubtful; see the notes after them.", "structure": {"cell": {"a": 9.995, "b": 3.159, "c": 6.32, "beta": 108.43}, "sites": [["W", "2a", 0, 0, 0], ["W", "2a", 0.0006, 0, 0.4995], ["W", "2a", 0.3333, 0, 0.6663], ["Mo", "2a", 0.3335, 0, 0.1664], ["Mo", "2a", 0.6672, 0, 0.333], ["Mo", "2a", 0.6667, 0, 0.8332]], "relaxed_in": "r²SCAN", "before_relaxation": {"source": "a calculated one from the Alexandria database", "space_group": "Cm", "cell": {"a": 10.042, "b": 3.178, "c": 6.356, "beta": 108.61}, "sites": [["W", "2a", 0, 0, 0], ["W", "2a", 0.0003, 0, 0.4994], ["W", "2a", 0.3333, 0, 0.6664], ["Mo", "2a", 0.3336, 0, 0.1665], ["Mo", "2a", 0.6669, 0, 0.3329], ["Mo", "2a", 0.6665, 0, 0.8331]]}}, "values": {"formation_energy_eV_per_atom": 0.003, "energy_above_hull_meV_per_atom": 11, "cohesive_energy_eV_per_atom": 6.8, "band_gap_eV": 0.0, "states_at_fermi_level_per_eV_per_atom": 0.44, "unenhanced_sommerfeld_coefficient_mJ_per_K2_per_mol_of_atoms": 1.04, "density_g_per_cm3": 14.72, "volume_Å3_per_atom": 15.78, "magnetic_order": "none", "formation_energy_with_spin_orbit_eV_per_atom": 0.011, "band_gap_with_spin_orbit_eV": 0.0, "states_at_fermi_level_with_spin_orbit_per_eV_per_atom": 0.42, "dimensions_of_bonding": 3, "is_polar": true, "nearest_neighbours_Å": {"Mo–Mo": 2.73, "W–Mo": 2.73}, "neighbours": {"W1": "8 Mo (2 at 2.73, 4 at 2.74 and 2 at 3.16 Å) and 6 W (2 at 2.74, 1 at 3.15 and 3 at 3.16 Å)", "W2": "7 Mo (6 at 2.74 and 1 at 3.16 Å) and 7 W (2 at 2.74, 2 at 3.15 and 3 at 3.16 Å)", "W3": "7 Mo (2 at 2.73, 2 at 2.74 and 3 at 3.16 Å) and 7 W (4 at 2.74, 1 at 3.15 and 2 at 3.16 Å)", "Mo1": "7 Mo (2 at 2.73, 2 at 2.74 and 3 at 3.16 Å) and 7 W (2 at 2.73, 2 at 2.74 and 3 at 3.16 Å)", "Mo2": "7 Mo (2 at 2.73 and 5 at 3.16 Å) and 7 W (2 at 2.73, 4 at 2.74 and 1 at 3.16 Å)", "Mo3": "8 W (6 at 2.74 and 2 at 3.16 Å) and 6 Mo (2 at 2.74 and 4 at 3.16 Å)"}, "lowest_mixture_of_other_formulas": [{"formula": "W7Mo", "space_group": "R-3m", "share_of_atoms": 0.5, "formation_energy_eV_per_atom": -0.003, "structure_is_from": "Alexandria"}, {"formula": "WMo7", "space_group": "R-3m", "share_of_atoms": 0.5, "formation_energy_eV_per_atom": -0.001, "structure_is_from": "Alexandria"}], "energy_above_that_mixture_meV_per_atom": 5}, "notes_on_the_results": {"notes": ["The crystal lies 11 meV per atom above another structure of this formula, one from OQMD in space group Pm-3m. That structure has a formation energy of −0.008 eV per atom and 15.8 Å³ per atom, and is listed with 2 atoms in its primitive cell. On its own mesh of k-points, that structure's gap is zero in r²SCAN.", "No lower state came from starting with parallel spins."]}, "run_times": {"relaxation_and_ground_state": ["The learned potential PET-MAD, first guess at the structure, which DFT may not use (6 atoms): 12 s on 4 vCPUs (AMD EPYC).", "r²SCAN single point, 5 runs (6 atoms): from 13 s (108 k-points, spin-polarised) to 32 s (972 k-points) on 4 vCPUs (AMD EPYC), summing to 1.8 min.", "r²SCAN relaxation, 2 runs (6 atoms): 11 s (432 k-points, 6 steps) and 16 s (972 k-points, 4 steps) on 16 vCPUs (AMD EPYC).", "r²SCAN single point with band energies (6 atoms, 540 k-points, bands at 614 k-points): 17 s on 16 vCPUs (AMD EPYC).", "r²SCAN single point with density of states (6 atoms, 225 k-points, 1,800-point k-mesh for the density of states): 9 s on 16 vCPUs (AMD EPYC).", "r²SCAN+SOC single point with density of states (6 atoms, 225 k-points, 1,800-point k-mesh for the density of states): 31 s on 16 vCPUs (AMD EPYC).", "Together these used 30 vCPU-minutes."]}}